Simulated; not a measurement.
{"molecule": "HfCl3(OEt)", "what": "The cross section and rate for the ionisation of trichloro(ethoxo)hafnium by electrons, with its polarisability, in the gas", "formula": "C2H5Cl3HfO", "ligands": {"OEt": "ethoxo"}, "about": "Each species is calculated as one molecule in vacuum, in its lowest form found. Molecules are chosen to fill series, and some have never been made.", "series": ["The ions of MCl3(OEt), in the gas", "The ions of HfCl3X, in the gas", "The ions of HfClₙ(OEt), in the gas", "The ions of HfCl₄₋ₙ(OEt)ₙ, in the gas"], "method": {"structure": "The lowest form found of the neutral, a singlet, from starts that the learned potential OrbMol-v2 proposed. It was relaxed in ωB97X-D3(BJ), in PySCF.", "cross_section": "The binary-encounter-Bethe (BEB) model of Kim and Rudd (Phys. Rev. A 50, 3954), a formula with no fitted constant, on the binding and kinetic energies of Hartree–Fock orbitals from PySCF 2.15.1. Those are in def2-TZVP. The level with the largest share (73%) of the orbital that ωB97X-D3(BJ)'s ion lacks is moved to ωB97M-V's vertical ionisation energy, as is any that lies above that, and the others keep Hartree–Fock's energies, which are often too deep. The rates depend strongly on those levels, so they're rougher than the peak. It's the total over all the ions that a collision gives, but leaves out excitation followed by autoionisation. Orbitals of like energies are listed together. Atoms beyond Ne have that basis uncontracted, and SBKJC core potentials, after Huo and Kim (Chem. Phys. Lett. 319, 576). Ionisation from those cores is left out.", "on_G₀W₀'s_levels": "The same sum, on ωB97X-D3(BJ)'s orbitals in that basis, with their binding energies from PySCF's G₀W₀ (density-fitted, by analytic continuation), and with no level moved. Each estimates a band of the photoelectron spectrum, without spin–orbit coupling, though beyond about 20 eV a real band often breaks up into satellites. Levels that DFT puts deeper than 40 eV only keep DFT's energies, and are marked so. A level's make-up is Löwdin's, in the free atoms' orbitals.", "dipole_and_polarisability": "ωB97M-V without its VV10 term, in PySCF, with all electrons in x2c-TZVPPall and diffuse functions. The polarisability is the electronic part alone, from the dipole in small static fields."}, "checks_against_measurements": ["On 1 measured peak cross section of a transition metal's compound, BEB on Hartree–Fock's levels is off by 0.30 Å² (2.0%), but that is too few to judge. BEB on G₀W₀'s levels is off by 9.7%.", "The rates, and the cross sections away from the peak, aren't checked.", "On 23 measured first photoelectron bands of transition metals' compounds (mostly closed shells), G₀W₀ is off by a mean of 0.25 eV (2.6%) and at most 0.7 eV, which passes the limit of 5% that was set beforehand. Their deeper levels aren't checked.", "On 16 measured polarisabilities (of hydrides, halides, three metallocenes and OsO4), ωB97M-V is off by a mean of 0.31 Å³ (3.6%), which passes the limit of 6% that was set beforehand, as do its trends. It had no case like this one, so this counts as unchecked."], "vertical_ionisation_energy_eV": {"ωB97M-V": 11.13, "PBE0-D3(BJ)": 10.66, "r²SCAN-D4": 10.29, "B2GP-PLYP-D3(BJ)": 11.28, "CCSD(T)": 11.32}, "Hartree–Fock_orbitals_[binding_eV,kinetic_eV,electrons]": [[12.5, 23.5, 2], [12.5, 33.3, 4, "moved to the ionisation energy"], [13.2, 22.1, 2], [13.2, 30.0, 4], [13.5, 25.0, 2], [13.6, 29.0, 2], [14.1, 26.5, 4], [14.6, 24.3, 2], [15.0, 30.5, 2], [15.2, 36.3, 2], [16.8, 44.4, 2], [18.3, 43.7, 2], [18.4, 31.9, 2], [23.5, 40.8, 2], [28.0, 40.8, 2], [29.3, 15.7, 6], [36.5, 70.9, 2], [47.0, 43.1, 6], [83.5, 33.2, 2], [306.7, 435.9, 4], [560.1, 794.4, 2]], "BEB_cross_section_Å²": {"12 eV": 0.172, "15 eV": 1.76, "20 eV": 6.23, "30 eV": 12.4, "50 eV": 17.7, "70 eV": 18.9, "100 eV": 18.5, "200 eV": 14.8, "500 eV": 8.7, "1000 eV": 5.28}, "its_peak": {"eV": 76, "Å²": 19.0}, "BEB_rate_coefficient_for_Maxwellian_electrons_m³_per_s": {"kT = 2 eV": {"value": 2.4e-16, "with_the_methods'_highest_and_lowest_ionisation_energies": [2.3e-16, 3.2e-16]}, "kT = 3 eV": {"value": 2.6e-15, "with_the_methods'_highest_and_lowest_ionisation_energies": [2.6e-15, 3.1e-15]}, "kT = 5 eV": {"value": 2.1e-14, "with_the_methods'_highest_and_lowest_ionisation_energies": [2e-14, 2.3e-14]}, "kT = 10 eV": {"value": 1.2e-13, "with_the_methods'_highest_and_lowest_ionisation_energies": [1.2e-13, 1.3e-13]}}, "on_G₀W₀'s_levels": {"G₀W₀_levels_[binding_eV,kinetic_eV,electrons,make-up]": [[11.5, 40.2, 4, "49% Cl 3p, 33% O 2p"], [11.7, 23.8, 2, "100% Cl 3p"], [12.2, 29.0, 4, "72% Cl 3p"], [12.3, 22.3, 2, "93% Cl 3p"], [12.7, 25.2, 4, "66% Cl 3p"], [13.0, 26.6, 4, "79% Cl 3p"], [13.6, 24.8, 2, "79% Cl 3p"], [14.1, 35.6, 2, "39% C 2p, 27% H 1s"], [14.3, 31.1, 2, "49% C 2p, 35% H 1s"], [15.3, 42.9, 2, "47% C 2p, 35% O 2p"], [16.8, 45.2, 2, "41% O 2p, 34% C 2p"], [17.0, 30.1, 2, "55% C 2p, 22% H 1s"], [21.1, 42.4, 2, "31% C 2s, 29% H 1s"], [24.5, 15.7, 6, "89% Cl 3s"], [24.6, 42.5, 2, "50% C 2s, 25% H 1s"], [31.1, 71.0, 2, "62% O 2s"], [42.6, 43.0, 6, "97% Hf 5p", "DFT's"], [74.8, 33.6, 2, "98% Hf 5s", "DFT's"], [280.7, 435.5, 4, "99% C 1s", "DFT's"], [523.8, 793.8, 2, "100% O 1s", "DFT's"]], "BEB_cross_section_Å²": {"12 eV": 0.115, "15 eV": 2.58, "20 eV": 7.66, "30 eV": 14.6, "50 eV": 20.1, "70 eV": 21.3, "100 eV": 20.7, "200 eV": 16.3, "500 eV": 9.52, "1000 eV": 5.75}, "its_peak": {"eV": 73, "Å²": 21.3}, "BEB_rate_coefficient_for_Maxwellian_electrons_m³_per_s": {"kT = 2 eV": 3.3e-16, "kT = 3 eV": 3.4e-15, "kT = 5 eV": 2.6e-14, "kT = 10 eV": 1.4e-13}, "agreement": "Its first level, at 11.48 eV, is 3% above ωB97M-V's vertical ionisation energy. Its peak is 12% above that on Hartree–Fock's levels, and its rate at kT = 3 eV is 29% above theirs."}, "in_ωB97M-V": {"dipole_moment_D": 3.51, "mean_polarisability_Å³": 16.4}, "atoms_in_ωB97X-D3(BJ)_Å": "Hf 0.000 0.000 0.000; Cl 2.195 0.718 0.381; Cl -1.315 1.786 -0.745; Cl -0.039 -1.739 -1.567; C -2.737 -0.212 2.872; C -1.416 -0.954 2.798; O -0.725 -0.620 1.611; H -3.260 -0.470 3.796; H -2.572 0.868 2.856; H -3.375 -0.478 2.026; H -1.572 -2.036 2.804; H -0.773 -0.697 3.645", "run_times": ["ωB97X-D3(BJ) relaxations of a neutral species, with its vibrations, and its single points in four functionals and with spin–orbit coupling, and its ions at that structure, its Hartree–Fock orbitals and its dipole in small fields, in PySCF (12 atoms): 1,756 s on 8 vCPUs (AMD EPYC).", "ωB97X-D3(BJ) single points of a neutral and its cation, with the neutral's Hartree–Fock orbitals and G0W0 levels, in PySCF (12 atoms): 217 s on 8 vCPUs (AMD EPYC)."]}